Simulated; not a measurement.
{"formula": "Cs2KRuCl6", "space_group": "Fm-3m", "property": "relaxed structure and formation energy", "method": {"name": "r²SCAN+rVV10", "program": "dft"}, "notes": ["A learned potential took the relaxation's first steps, and DFT finished it. No distortion of lower symmetry was looked for, except any that an order of spins or orbitals brings, so the crystal may be unstable against one.", "The hull is built from a list of measured and predicted phases of these elements, in the same method. Most of those were relaxed by a learned potential and then loosely by DFT, which in a few left the potential's cell as it was.", "In our tests the cohesive energies of 22 transition metals missed by 0.4 eV per atom on average, and a compound carries its elements' errors in proportion.", "The formation energy is relative to bcc Cs, bcc K, hcp Ru and Cl₂ molecules.", "Our list of phases has no other structure of this formula, so none was compared.", "Without a U, the gap in r²SCAN+rVV10 of a compound with moments on an open d shell can be several times too narrow.", "The calculation leaves out spin–orbit coupling, which is strong on Ru, and can change or remove the moments, and with them the order and any gap.", "r²SCAN+rVV10 can choose the wrong magnetic order, or give one to a crystal that really has none."], "caution": "Some of these results are doubtful; see the notes after them.", "structure": {"cell": {"a": 10.57}, "sites": [["Cs", "8c", 0.25, 0.25, 0.25], ["K", "4a", 0, 0, 0], ["Ru", "4b", 0.5, 0.5, 0.5], ["Cl", "24e", 0.2761, 0, 0]], "relaxed_in": "r²SCAN+rVV10", "before_relaxation": {"source": "a calculated one from the Alexandria database", "space_group": "Fm-3m", "cell": {"a": 10.824}, "sites": [["Cs", "8c", 0.25, 0.25, 0.25], ["K", "4a", 0, 0, 0], ["Ru", "4b", 0.5, 0.5, 0.5], ["Cl", "24e", 0.2795, 0, 0]]}}, "values": {"formation_energy_eV_per_atom": -1.78, "energy_above_hull_meV_per_atom": 11, "cohesive_energy_eV_per_atom": 3.48, "band_gap_eV": 0.53, "gap_is_direct": false, "least_direct_gap_eV": 0.68, "density_g_per_cm3": 3.48, "volume_Å3_per_atom": 29.52, "magnetic_order": "ferromagnetic", "kind_of_order_is_decided_in_this_method": false, "net_moment_μB_per_formula_unit": 1.0, "dimensions_of_bonding": 3, "is_polar": false, "nearest_neighbours_Å": {"Ru–Cl": 2.37, "K–Cl": 2.92, "Cs–Cl": 3.75}, "neighbours": {"Cs": "12 Cl at 3.75 Å [CsCl₁₂ cuboctahedron]", "K": "6 Cl at 2.92 Å [KCl₆ octahedron]", "Ru": "6 Cl at 2.37 Å [RuCl₆ octahedron]", "Cl": "1 Ru at 2.37 Å, 1 K at 2.92 Å and 4 Cs at 3.75 Å"}, "lowest_mixture_of_other_formulas": [{"formula": "Cs3Ru2Cl9", "space_group": "P6_3/mmc", "share_of_atoms": 0.7, "formation_energy_eV_per_atom": -1.57, "structure_is_from": "the Materials Project"}, {"formula": "KCl", "space_group": "Fm-3m", "share_of_atoms": 0.2, "formation_energy_eV_per_atom": -2.288, "structure_is_from": "the Materials Project"}, {"formula": "CsCl", "space_group": "Pm-3m", "share_of_atoms": 0.1, "formation_energy_eV_per_atom": -2.341, "structure_is_from": "the Materials Project"}], "energy_above_that_mixture_meV_per_atom": 11}, "notes_on_the_results": {"notes": ["Opposed spins lay about as low or lower in the rougher runs, and that order may not have been relaxed in the structure by which parallel spins then gained, so the kind of order isn't decided.", "A distortion to a lower symmetry shifts atoms by up to 0.01 Å, which is averaged out in the structure that is given.", "The band gap is indirect, from X to Γ. Both edges of the gap belong to the minority spin. The least direct gap within one spin lies at X."], "on_the_method": {"known_error": "On compounds with a large volume per atom in our tests, it missed measured formation enthalpies by 0.06 eV per atom and volumes by 1.7% on average. Its competing phases and elements may have used any of our builds. Put on one zero, their energies agreed within 0.13 meV per atom in nine of ten, but about one magnetic run in fifty ended in another state."}}, "run_times": {"relaxation_and_ground_state": ["The learned potential PET-MAD, first guess at the structure, which DFT may not use (10 atoms): 13 s on 4 vCPUs (AMD EPYC).", "r²SCAN+rVV10 single point, 4 runs (10 atoms, spin-polarised): from 30 s to 57 s (both of those: 4×4×4 k-mesh, light settings) on 4 vCPUs (Intel Xeon), summing to 2.6 min.", "r²SCAN+rVV10 single point (10 atoms, 7×7×7 k-mesh, spin-polarised): 8 s on 16 vCPUs (AMD EPYC).", "r²SCAN+rVV10 relaxation, 4 runs (10 atoms, spin-polarised): from 21 s (7×7×7 k-mesh, 2 steps) to 91 s (4×4×4 k-mesh, 8 steps) on 16 vCPUs, summing to 3.1 min.", "r²SCAN+rVV10 single point, 4 runs (10 atoms): from 7 s (4×4×4 k-mesh, light settings) to 30 s (5×5×5 k-mesh, spin-polarised) on 4 vCPUs (Intel Xeon), summing to 63 s.", "r²SCAN+rVV10 single point, 6 runs (spin-polarised): from 4 s (20 atoms, 32 k-points, light settings) to 66 s (40 atoms, 64 k-points) on 16 vCPUs, summing to 2.6 min.", "r²SCAN+rVV10 relaxation, 4 runs (spin-polarised): from 7 s (20 atoms, 36 k-points, 4 steps) to 2.1 min (40 atoms, 16 k-points, 8 steps) on 16 vCPUs, summing to 4.7 min.", "r²SCAN+rVV10 single point with band energies, 3 runs (10 atoms, 5×5×5 k-mesh, spin-polarised): from 7 s (bands at 62 k-points) to 15 s (bands at 30 k-points) on 16 vCPUs, summing to 32 s.", "Together these used 3.2 vCPU-hours."]}}